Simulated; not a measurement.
{"material": "amorphous In₃₉Sn₃₈Ga₂₃ oxide", "nominal_atomic_percent": {"Ga": 8.55, "In": 14.5, "O": 62.83, "Sn": 14.13}, "how_its_cells_were_made": "The learned potential PET-MAD-S 1.6 cooled 6 melts of about 100 atoms (starting temperature 3400 to 4200 K) at 76 to 91 K/ps, with its pressure corrected to DFT's, to 45% of their starting temperature, and then to 300 K in a few ps. VASP, in r²SCAN+rVV10 without spin, then relaxed each glass's atoms and volume at 0 K. Springs kept the hot anions from pairing. So fast a quench leaves more disorder than a real glass has, and the composition may really crystallise or unmix.", "cell": "Number 4 of 6. One cell's values scatter about the glass's.", "atoms_in_the_cell": {"Ga": 9, "In": 15, "O": 64, "Sn": 14}, "structure": {"method": "A learned potential's quench, last relaxed in r²SCAN+rVV10 by our DFT code.", "cubic_cell_side_angstrom": 10.906, "positions_angstrom": {"Ga": [[6.6, 1.99, 10.54], [1.42, 3.74, 8.04], [8.75, 7.8, 3.46], [9.93, 5.2, 10.12], [7.87, 5.38, 1.35], [0.23, 0.92, 6.98], [2.43, 1.2, 2.44], [6.64, 9.46, 10.56], [10.79, 3.1, 5.01]], "In": [[7.78, 5.5, 5.35], [4.88, 4.07, 8.06], [2.75, 8.29, 5.36], [5.67, 6.85, 3.07], [2.3, 4.6, 10.67], [4.86, 3.61, 1.85], [9.65, 8.21, 0.05], [3.76, 1.53, 9.97], [7.28, 10.31, 2.4], [3.28, 0.39, 5.18], [6.09, 8.36, 5.72], [8.55, 3.24, 7.74], [0.29, 3.39, 1.55], [9.17, 8.48, 7.08], [6.14, 0.43, 7.71]], "O": [[7.99, 6.11, 3.07], [3.89, 7.99, 3.47], [8.38, 6.4, 10.78], [7.19, 0.18, 9.71], [3.7, 7.5, 1.01], [1.91, 0.8, 9.3], [3.74, 0.06, 3.15], [0.06, 6.79, 10.08], [4.51, 10.61, 8.89], [4.95, 1.25, 6.14], [1.56, 9.84, 4.65], [6.74, 4.11, 6.84], [0.53, 4.12, 9.65], [7.59, 1.66, 6.55], [8.91, 5.18, 8.54], [5.56, 2.23, 8.89], [10.13, 8.06, 2.24], [10.24, 1.39, 5.3], [5.55, 9.83, 1.19], [9.29, 9.84, 3.91], [5.93, 8.0, 9.7], [6.98, 3.7, 1.57], [1.62, 9.06, 9.67], [5.1, 1.87, 0.64], [2.37, 2.77, 1.44], [5.87, 5.5, 9.15], [7.3, 9.9, 6.47], [1.97, 0.16, 6.83], [5.83, 6.39, 5.04], [2.95, 0.02, 0.68], [8.1, 2.76, 9.82], [0.1, 7.52, 7.14], [7.97, 9.1, 0.88], [2.17, 2.0, 4.18], [0.77, 0.26, 2.14], [9.93, 1.64, 8.3], [1.43, 7.0, 4.4], [9.4, 7.1, 5.11], [0.94, 2.69, 6.68], [10.02, 2.97, 3.21], [1.74, 8.64, 2.02], [3.01, 6.26, 9.52], [10.87, 1.77, 0.2], [9.96, 10.31, 6.76], [4.38, 9.5, 5.87], [9.69, 4.45, 5.91], [4.27, 4.61, 0.21], [1.3, 5.38, 1.46], [1.49, 5.45, 7.29], [6.11, 6.23, 1.21], [3.04, 3.38, 8.92], [8.58, 8.37, 9.07], [7.46, 7.12, 6.95], [7.42, 0.95, 3.85], [10.16, 10.23, 10.46], [4.75, 2.83, 3.75], [1.1, 4.46, 4.56], [2.77, 8.15, 7.45], [9.53, 4.42, 0.87], [6.97, 8.58, 3.67], [8.04, 1.19, 1.17], [3.65, 5.22, 3.14], [7.42, 3.62, 4.3], [4.19, 3.93, 6.08]], "Sn": [[7.49, 6.67, 8.93], [4.79, 6.52, 10.57], [1.05, 10.89, 0.02], [8.63, 0.23, 5.44], [8.14, 2.54, 2.73], [3.03, 3.81, 4.49], [2.34, 6.71, 2.5], [2.73, 10.0, 8.3], [1.44, 7.17, 8.65], [0.2, 6.01, 5.75], [6.0, 2.78, 5.42], [0.3, 9.53, 3.2], [3.71, 9.41, 1.85], [9.23, 1.11, 10.16]]}}, "density": {"method": "The volume that VASP's r²SCAN+rVV10 gave after the learned potential's quench.", "known_error": "It was 4% from the measured density (root mean square) in 45 oxide glasses and dense films.", "g_per_cm3": 6.45}, "thermal_conductivity": {"method": "Calculated by the harmonic theory of Allen and Feldman, in r²SCAN+rVV10 without spin, by our plane-wave PAW DFT code. That relaxed the cell's atoms again at its volume, to 0.003 eV/Å, and found its force constants by perturbation theory, at 500 eV and Γ. They were interpolated to 4×4×4 wavevectors, with the long-ranged forces of the Born charges. A mode's diffusivity sums its couplings to the others by the heat flux, and we gave that sum's delta function a Gaussian's standard deviation of 1.1 meV, which is four spacings of the lower half of the modes. The modes have Bose–Einstein statistics, and the structure is frozen at every temperature. Anharmonicity, the long free paths of sound waves, any electrons' heat and a film's interfaces are left out.", "known_error": "It usually reads low, and it failed its check on films. For about 55 bulk oxide glasses at room temperature, it gave a median 0.8 of the measured value, and 0.65 to 1.1 for eight in ten. About a quarter of those were measured as diffusivities, which we multiplied by our own heat capacities. For 19 oxide and nitride films the median was 0.8 too, but that range was 0.5 to 1.6, and it predicted the changes between one laboratory's films no better than assuming none. In–Zn and In–Ga–Zn oxides read 0.45 to 0.75, and no oxide of Hf or Zr could be checked. Other temperatures are nearly unchecked, and the cold values can be much lower still, as Si₃N₄'s was at 100 K.", "at_300_k_w_per_m_k": 0.798, "along_x_y_and_z_at_300_k_w_per_m_k": [0.841, 0.784, 0.769], "by_temperature_w_per_m_k": {"100 K": 0.433, "150 K": 0.576, "200 K": 0.677, "250 K": 0.748, "300 K": 0.798, "400 K": 0.86, "500 K": 0.894, "600 K": 0.914}}, "dielectric_response": {"method": "Perturbation theory in r²SCAN+rVV10 by our DFT code, on a shifted 2×2×2 mesh, with the ions' part from the harmonic modes at Γ. One soft mode can dominate that part in a cell.", "known_error": "These weren't themselves checked against measurements. In 356 oxide cells both constants were a median 2% above those of a method in VASP, whose static constant erred by about 25% against measured oxides. That one was 1.6 to 1.8 times too high for five of nine films with much La or Zr, and only 0.4 to 0.6 of the four highest measured constants, those of Nb₂O₅, SrTa₂O₆, LaLuO₃ and a bismuth borate.", "electronic_dielectric_constant": 4.2, "static_dielectric_constant": 13.4, "mean_born_charges_e": {"Ga": 3.06, "In": 3.31, "O": -2.08, "Sn": 4.01}}, "run_times": ["r²SCAN+rVV10 relaxation, perturbation theory with a field and Allen–Feldman sums in our DFT code (102 atoms): 635 s on 16 vCPUs (AMD EPYC)."]}